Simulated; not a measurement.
{"formula": "W2O2(PO4)(P2O7)", "space_group": "P-1", "property": "relaxed structure and formation energy", "method": {"name": "r²SCAN+U (U = 3 eV on W)", "program": "dft", "known_error": "On oxides and halides with a U in our tests, it missed measured formation enthalpies by 0.03 eV per atom and volumes by 1% on average. Its competing phases and elements may have used one too. Put on one zero, their energies agreed within 0.13 meV per atom in nine of ten, but about one magnetic run in fifty ended in another state."}, "notes": ["DFT took every step of the relaxation. No distortion of lower symmetry was looked for, except any that an order of spins or orbitals brings, so the crystal may be unstable against one.", "The values with spin–orbit coupling rest on a further run, with no atom moved and the spins started along c. All the others leave it out.", "The hull is built from a list of measured and predicted phases of these elements, in the same method. Most of those were relaxed by a learned potential and then loosely by DFT, which in a few left the potential's cell as it was.", "The energies of the metals with a U, and of O₂, F₂ and Cl₂, each have a shift that is fitted to measured formation enthalpies.", "A label such as W1 counts that element's sites, in the structure's order.", "The formation energy is relative to W's fitted energy, black P (measured enthalpies usually start from red P or else from white P, which lies higher) and O₂'s fitted energy.", "The formation energy isn't corrected for spin–orbit coupling.", "The gap in r²SCAN+U may be too narrow, but a U on Mo or W can also open a gap in a crystal that is really a metal.", "The magnetic orders were compared without spin–orbit coupling, which is strong on W, and can change which is lowest.", "r²SCAN+U can choose the wrong magnetic order, or give one to a crystal that really has none.", "A U can give moments to a compound with one d electron that really has none, as it does the metal SrVO₃, and VO₂, whose ions really pair."], "caution": "Some of these results are doubtful; see the notes after them.", "structure": {"cell": {"a": 6.346, "b": 6.907, "c": 12.419, "alpha": 81.45, "beta": 87.1, "gamma": 76.13}, "sites": [["W", "2i", 0.1951, 0.1723, 0.1278], ["W", "2i", 0.2389, 0.1868, 0.6218], ["P", "2i", 0.1347, 0.3782, 0.354], ["P", "2i", 0.2614, 0.9912, 0.8785], ["P", "2i", 0.279, 0.7436, 0.3141], ["O", "2i", 0.0812, 0.8098, 0.3857], ["O", "2i", 0.0943, 0.5019, 0.6395], ["O", "2i", 0.1036, 0.8534, 0.875], ["O", "2i", 0.1614, 0.2135, 0.2784], ["O", "2i", 0.1442, 0.4206, 0.081], ["O", "2i", 0.2182, 0.1691, 0.7899], ["O", "2i", 0.2379, 0.2786, 0.4606], ["O", "2i", 0.237, 0.0645, 0.9901], ["O", "2i", 0.2713, 0.8669, 0.2021], ["O", "2i", 0.2833, 0.5191, 0.2936], ["O", "2i", 0.3297, 0.9354, 0.626], ["O", "2i", 0.4814, 0.7282, 0.3767], ["O", "2i", 0.4916, 0.8559, 0.8712]], "relaxed_in": "r²SCAN+U (U = 3 eV on W)", "before_relaxation": {"source": "a calculated one from the Alexandria database", "space_group": "P-1", "cell": {"a": 6.447, "b": 7.137, "c": 12.457, "alpha": 81.35, "beta": 87.16, "gamma": 77.44}, "sites": [["W", "2i", 0.2016, 0.1701, 0.1261], ["W", "2i", 0.2349, 0.1978, 0.6187], ["P", "2i", 0.1305, 0.3922, 0.3485], ["P", "2i", 0.2614, 0.9847, 0.8779], ["P", "2i", 0.2779, 0.747, 0.3144], ["O", "2i", 0.085, 0.8038, 0.3884], ["O", "2i", 0.0972, 0.497, 0.6469], ["O", "2i", 0.1001, 0.8518, 0.8766], ["O", "2i", 0.1598, 0.2274, 0.2761], ["O", "2i", 0.1608, 0.4111, 0.0698], ["O", "2i", 0.2202, 0.1584, 0.7894], ["O", "2i", 0.2317, 0.3057, 0.4568], ["O", "2i", 0.2439, 0.0546, 0.9903], ["O", "2i", 0.2702, 0.8782, 0.205], ["O", "2i", 0.2749, 0.5338, 0.2854], ["O", "2i", 0.3225, 0.9521, 0.612], ["O", "2i", 0.481, 0.723, 0.3763], ["O", "2i", 0.4854, 0.8531, 0.8694]]}}, "values": {"formation_energy_eV_per_atom": -2.308, "energy_above_hull_meV_per_atom": 1, "band_gap_eV": 1.09, "gap_is_direct": false, "least_direct_gap_eV": 1.18, "density_g_per_cm3": 4.25, "volume_Å3_per_atom": 14.51, "magnetic_order": "ferromagnetic", "kind_of_order_is_decided_in_this_method": false, "net_moment_μB_per_formula_unit": 1.0, "band_gap_with_spin_orbit_eV": 1.06, "dimensions_of_bonding": 3, "is_polar": false, "nearest_neighbours_Å": {"P–O": 1.49, "W–O": 1.69}, "neighbours": {"W1": "6 O (1 at 1.69 and 5 at 1.93 to 2.12 Å) [WO₆ octahedron, uneven bonds, angles 81 to 100°]", "W2": "6 O (1 at 1.69 and 5 at 2.00 to 2.19 Å) [WO₆ octahedron, uneven bonds, angles 79 to 101°]", "P1, P2 and P3": "4 O at 1.49 to 1.60 Å", "O1, O2, O6, O7, O9 and O12": "1 P at 1.49 to 1.52 Å and 1 W at 2.00 to 2.19 Å (P–O–W 131 to 155°)", "O3, O4, O8 and O13": "1 P at 1.53 to 1.55 Å and 1 W at 1.93 to 1.95 Å (P–O–W 143 to 177°)", "O5 and O11": "1 W at 1.69 Å", "O10": "2 P at 1.60 Å (126° apart)"}, "lowest_mixture_of_other_formulas": [{"formula": "W2O3(PO4)2", "space_group": "Pnma", "share_of_atoms": 0.417, "formation_energy_eV_per_atom": -2.304, "structure_is_from": "the Materials Project"}, {"formula": "WO(P2O7)", "space_group": "C2/m", "share_of_atoms": 0.306, "formation_energy_eV_per_atom": -2.291, "structure_is_from": "the Materials Project"}, {"formula": "WP2O7", "space_group": "P2_1", "share_of_atoms": 0.278, "formation_energy_eV_per_atom": -2.334, "structure_is_from": "the Materials Project"}], "energy_above_that_mixture_meV_per_atom": 1}, "notes_on_the_results": {"notes": ["Another state ties with parallel spins, which are shown by convention.", "The lowest orders that were compared lie within 1 meV per magnetic atom of each other, so in this method the crystal would order only below about 10 K, if at all, unless other pairs of spins couple more strongly.", "Through its 6 O, each W shares corners with 5 P. Through their 4 O, P1 and P3 each share corners with 3 W and 1 P (P–O–P 126°). Through its 4 O, P2 shares corners with 4 W.", "Started from a learned potential's guess instead, DFT ends with 18 of the 36 atoms over 0.15 Å from the places that are given, by up to 0.47 Å for O, in a cell that is strained by up to 2%, and with other spins. That is 158 meV higher for all 36 atoms together, though on another k-mesh.", "Another structure of this formula, one from the Materials Project in space group P2_1/c, lies 4 meV per atom above the crystal, which counts as a tie, and its volume is about 8% larger.", "The relaxed crystal is itself among the listed phases, one from Alexandria.", "The magnetic order is undecided, since the lowest states are too close to rank with confidence.", "The gap depends on the order: in r²SCAN+U and on the same k-points, another state, with opposed spins and no net moment, has a gap that is 0.13 eV wider.", "Occupations of the d shells' natural orbitals, out of 1 for each spin, with U = 3 eV on W: W1, 0.40, 0.38, 0.37, 0.34, 0.28 in both spins; W2, majority 0.97, 0.39, 0.35, 0.34, 0.29 and minority 0.37, 0.30 × 2, 0.28, 0.14.", "The electrons with a U may settle in several states, and this is the lowest that a search found in this cell.", "The band gap is indirect, from the zone-boundary point k = (0, 0.5, 0.5) to a point near k = (0.31, 0.01, 0.37). Both edges of the gap belong to the majority spin. The least direct gap within one spin lies at a point near k = (0.01, 0.32, 0.42). Here k is in the reciprocal axes of the conventional cell."]}, "run_times": {"relaxation_and_ground_state": ["The learned potential PET-MAD, first guess at the structure, which DFT may not use (36 atoms): 22 s on 4 vCPUs (Intel Xeon).", "r²SCAN+U single point, 57 runs: from 9 s (36 atoms, 18 k-points, light settings) to 3.0 min (72 atoms, 45 k-points, spin-polarised) on 16 vCPUs, summing to 35 min.", "r²SCAN+U search for the lowest filling of the orbitals, 4 runs (36 atoms, 6 k-points, spin-polarised, light settings): 27 s to 4.9 min each on 4 vCPUs (AMD EPYC), summing to 8.7 min.", "r²SCAN+U single point (36 atoms, 18 k-points, spin-polarised): 47 s on 16 vCPUs (AMD EPYC).", "r²SCAN+U relaxation, 3 runs (36 atoms, spin-polarised): from 35 s (12 k-points, 11 steps) to 6.8 min (90 k-points, 20 steps) on 16 vCPUs (AMD EPYC), summing to 8.0 min.", "r²SCAN+U single point with band energies, 4 runs (36 atoms, spin-polarised): from 21 s (12 k-points, bands at 20 k-points) to 1.8 min (90 k-points, bands at 52 k-points) on 16 vCPUs (AMD EPYC), summing to 4.7 min.", "r²SCAN+U+SOC single point with band energies (36 atoms, 12 k-points, bands at 20 k-points): 7.0 min on 16 vCPUs (AMD EPYC).", "Together these used 15 vCPU-hours."]}}